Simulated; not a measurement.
{"formula": "BaCaYSbO6", "space_group": "F-43m", "property": "band gap under pressure", "method": {"name": "r²SCAN, from cells of slightly less and more volume with the shape and atoms relaxed, at 0 K", "program": "dft", "known_error": "In our tests of r²SCAN on nine mostly stiff crystals without moments, the gap's dE/d ln V was on average 1.0 eV from the measured one and its dE/dP 7 meV per GPa, though a soft crystal's error per GPa can be many times that."}, "notes": ["The slopes leave out spin–orbit coupling, which can change them.", "The remaining notes are on the crystal's structure and ground state.", "The gap in r²SCAN is typically 20 to 30% too narrow, by our tests."], "caution": "Some of these results are doubtful; see the notes after them.", "values": {"gap_slope_with_pressure_meV_per_GPa": 62.1, "gap_slope_with_log_volume_eV": -9.14, "least_direct_gap_slope_with_log_volume_eV": -9.14, "hydrostatic_bulk_modulus_GPa": 147}, "structure": {"cell": {"a": 8.337}, "sites": [["Ba", "4a", 0, 0, 0], ["Ca", "4b", 0.5, 0.5, 0.5], ["Y", "4c", 0.25, 0.25, 0.25], ["Sb", "4d", 0.75, 0.75, 0.75], ["O", "24g", 0.5134, 0.25, 0.25]], "relaxed_in": "r²SCAN", "starting_structure": "a calculated one from the Materials Project"}, "ground_state": {"method": "r²SCAN", "program": "dft", "energy_above_hull_meV_per_atom": 105, "band_gap_eV": 4.45, "band_gap_with_spin_orbit_eV": 4.45, "magnetic_order": "none"}, "notes_on_the_results": {"notes": ["With 2% less and more volume (steps of 0.02 in ln V), and the shape and atoms relaxed, the pressure changes by +3.07 and −2.81 GPa, which is a bulk modulus of 147 GPa.", "The r²SCAN gap changes by +183 meV when squeezed and by −182 meV when stretched, so dE/d ln V is −9.14 eV and dE/dP is 62.1 meV per GPa.", "The gap stays direct, so the least direct gap has nearly the same slope.", "A small strain leads to a lower energy, so the structure may be unstable, and these results are for it with its symmetry kept."]}, "run_times": {"this_property": ["r²SCAN relaxation in a fixed cell, 3 runs (10 atoms, 7×7×7 k-mesh): from 20 s (1 step) to 32 s (3 steps) on 4 vCPUs (Intel Xeon), summing to 84 s.", "r²SCAN single point with band energies, 3 runs (10 atoms, 4×4×4 k-mesh, bands at 22 k-points): 14 to 15 s each on 4 vCPUs (Intel Xeon), summing to 44 s.", "Together these used 8.5 vCPU-minutes."]}}